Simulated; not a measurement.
{"formula": "Na2Mn(NH2)4", "space_group": "P2_1/c", "property": "magnetic ground state among collinear orders", "method": {"name": "r²SCAN", "program": "dft", "known_error": "On insulators without a U in our tests, it told rightly whether a magnet has a net moment or is an antiferromagnet in 124 of 135, missed measured ordered moments by 0.4 μB on average, and gave an order to 9 of 22 that really have none. Its competing phases and elements may have used one too. Put on one zero, their energies agreed within 0.13 meV per atom in nine of ten, but about one magnetic run in fifty ended in another state."}, "notes": ["The moments are spins alone, and a site's is that within a sphere whose radius is about 0.4 of its atom's shortest bond."], "caution": "Some of these results are doubtful; see the notes after them.", "values": {"magnetic_order": "antiferromagnetic", "kind_of_order_is_decided_in_this_method": true, "net_moment_μB_per_formula_unit": 0.0, "site_moments_μB": {"Mn": [3.97, -3.97]}, "list_of_orders": [{"order": "the ground state's order (spins opposed in all of the Mn–Mn pairs at 4.37 Å, all at 5.21 Å and all at 5.56 Å)", "energy_meV_per_magnetic_atom": -7.3}, {"order": "spins opposed in all of the Mn–Mn pairs at 4.37 Å, all at 5.21 Å and none at 5.56 Å", "energy_meV_per_magnetic_atom": -6.7}, {"order": "spins opposed in none of the Mn–Mn pairs at 4.37 Å, all at 5.21 Å and all at 5.56 Å", "energy_meV_per_magnetic_atom": -5.9}, {"order": "spins opposed in all of the Mn–Mn pairs at 4.37 Å, half at 5.21 Å and none at 5.56 Å", "energy_meV_per_magnetic_atom": -5.1}, {"order": "parallel spins", "energy_meV_per_magnetic_atom": 0}]}, "structure": {"cell": {"a": 6.129, "b": 14.361, "c": 7.05, "beta": 115.91}, "sites": [["Na", "4e", 0.2183, 0.1488, 0.3626], ["Na", "4e", 0.2499, 0.5591, 0.0367], ["Mn", "4e", 0.261, 0.1165, 0.8386], ["N", "4e", 0.0065, 0.2126, 0.6437], ["N", "4e", 0.0695, 0.513, 0.2849], ["N", "4e", 0.4604, 0.16, 0.1532], ["N", "4e", 0.5048, 0.0861, 0.7021], ["H", "4e", -0.0025, 0.7483, 0.9827], ["H", "4e", 0.0525, 0.4967, 0.6544], ["H", "4e", 0.1654, 0.7191, 0.871], ["H", "4e", 0.1902, 0.5578, 0.3918], ["H", "4e", 0.3653, 0.6695, 0.3251], ["H", "4e", 0.3606, 0.6347, 0.7368], ["H", "4e", 0.417, 0.225, 0.1847], ["H", "4e", 0.4098, 0.5271, 0.7199]], "relaxed_in": "r²SCAN", "starting_structure": "a calculated one from the Materials Project"}, "ground_state": {"method": "r²SCAN", "program": "dft", "energy_above_hull_meV_per_atom": 8}, "notes_on_the_results": {"notes": ["By their coarse meshes of k-points, the list's energies can be several meV off.", "Spins are opposed in all of the Mn–Mn pairs at 4.37 Å and in all at 5.21 Å. The spins form alternating (010) layers, 3.4 to 3.8 Å apart.", "This is the lowest state found from 13 collinear starts. The list's distances and energies, per Mn, are from rougher runs with fewer k-points, on the structure relaxed from parallel spins. With the full k-points, and relaxed only where that promised a gain, this state lies 7.3 meV per Mn below parallel spins. Relaxing this order promised next to no gain, so its structure is the one to which the parallel start relaxed. The list leaves out further states, from −4.7 up.", "Without a U, the gap in r²SCAN of a compound with moments on an open d shell can be several times too narrow."]}}